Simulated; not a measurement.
{"formula": "Nb2RuPtSn2", "space_group": "I-42d", "property": "large polarons", "method": {"name": "r²SCAN, by Fröhlich's model and Feynman's solution of it, from the band masses, the Born charges and the vibrations at Γ", "program": "dft", "known_error": "In our tests on six simple semiconductors and halides, the electrons' coupling lay within 20% of the value that follows from measurements in five (listed by Devreese, arXiv:cond-mat/0004497) and was half of it in CuCl (whose measured phonon we took from memory), and holes, edges of d or f bands and compounds of Pb, Bi or Po weren't tested."}, "notes": ["Spin–orbit coupling is left out. Where an edge is made of the levels of Pt or Sn, other than s levels, it can change that carrier's mass severalfold, and the other values change with the mass.", "Masses are in electron masses, at the polar phonons' energy from each band edge, and α is the Fröhlich coupling. The model leaves out short-range forces, which can trap a carrier whatever its α.", "Here k is in the reciprocal vectors of the cell that is given.", "The remaining notes are on the crystal's structure and ground state.", "In an intermetallic compound, boride, carbide or silicide of a transition metal, the gap in r²SCAN can be too wide as well as too narrow."], "caution": "Some of these results are doubtful; see the notes after them.", "values": {"electron_frohlich_coupling": null, "electron_polaron_binding_meV": null, "electron_polaron_mass_m_e": null, "hole_frohlich_coupling": null, "hole_polaron_binding_meV": null, "hole_polaron_mass_m_e": null, "mean_longitudinal_polar_phonon_meV": 31}, "structure": {"cell": {"a": 6.215, "c": 12.394}, "sites": [["Nb", "8d", 0.241, 0.25, 0.125], ["Ru", "4a", 0, 0, 0], ["Pt", "4b", 0, 0, 0.5], ["Sn", "8d", 0.7531, 0.25, 0.125]], "relaxed_in": "r²SCAN", "starting_structure": "a calculated one from the Open Quantum Materials Database"}, "ground_state": {"method": "r²SCAN", "program": "dft", "energy_above_hull_meV_per_atom": 0, "magnetic_order": "none"}, "notes_on_the_results": {"notes": ["ε∞ is 21.83 and ε₀ is 33.0, and 1/ε∞ − 1/ε₀, as a mean over directions, is 0.0155. The longitudinal polar modes that screen most lie between 24 and 33 meV.", "Electrons, at the zone-boundary point k = (0, 0, 1): the conductivity mass is 0.27, and α uses ⟨√m⟩² = 0.28, over 2 bands. Summed over the polar modes, α is 0.17, and with a mean phonon of 31 meV the length √(ħ/2mω) is 20.9 Å. The polaron is bound by 5.4 meV, and its mass is 0.27. By direction and band, the masses run from about 0.18 to 0.81 or more, so one mass stands for them only roughly. None of these numbers for the electrons counts as a value, since in r²SCAN another valley at Γ, or a flat stretch of the band, lies within 0.05 eV of their edge, and the model leaves that out.", "Holes, at the zone-boundary point k = (0.5, 0.5, 0): the conductivity mass is 1.1, and α uses ⟨√m⟩² = 1.2, over 2 bands. Summed over the polar modes, α is 0.36, and with a mean phonon of 31 meV the length √(ħ/2mω) is 10.2 Å. The polaron is bound by 11.1 meV, and its mass is 1.2. With the band's anisotropy, the coupling is taken to add to the polaron's mass as α = 0.51 would in a round band. By direction and band, the masses run from about 0.53 to 18 or more, so one mass stands for them only roughly. None of these numbers for the holes counts as a value, since in r²SCAN another valley at Γ, or a flat stretch of the band, lies within 0.05 eV of their edge, and the model leaves that out.", "With so narrow a calculated gap, ε∞ and a light band's mass can be far off, and the polarons' values with them."]}, "run_times": {"this_property": ["r²SCAN DFPT Γ-point phonons, permittivity and Born charges with their ground state (12 atoms, 144 k-points, 9×9×9 k-mesh for the density and further k-points of its own for the field's response): 2.7 min on 16 vCPUs (AMD EPYC).", "r²SCAN single point with band energies, 7 runs (12 atoms, 5×5×5 k-mesh): from 16 s (bands at 3 k-points) to 34 s (bands at 49 k-points) on 4 vCPUs (AMD EPYC), summing to 2.6 min.", "Together these used 53 vCPU-minutes."]}}